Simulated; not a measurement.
{"what": "Modifying a surface, as before an etch: added HF, on β-Si₃N₄(10-10) with 4.5 NH₂ and 4.5 NH per nm²", "coverage": "2 HF molecules in the cell, which is 1.5 per nm², or 1/3 for each (1×1) cell of the unreconstructed face", "series": "The coverage changes, through 1, 2, 4, 6 and 8 in the cell.", "method": "Plane-wave PAW DFT in our DFT code, with a smooth cutoff centred on 570 eV, a Γ-centred 2×2 mesh, a dipole correction, and Gaussian smearing of 0.02 eV, extrapolated to zero. Slabs and gases were relaxed in r²SCAN+rVV10. RPBE, rev-vdW-DF2 and HSE06 are single points on the r²SCAN+rVV10 structures and lattice, and of those only rev-vdW-DF2 has dispersion. The cell keeps the untreated lattice, so a modified layer can be strained. Energies have no zero-point, thermal or spin–orbit terms, and none is a barrier. Each slab's energy had a search for lower electronic states, spin-polarised ones included (a lighter one in HSE06). Each gas is the lowest of a few shapes, in each functional's own lowest spin, which needn't be the measured ground state.", "starting_surface": "H₃₀N₅₄Si₃₆, over 132.4 Å². The slab was cut from the bulk crystal, with six planes of Si. Its lowest layers are held at the bulk's places, and their cut bonds are capped with H. Its top was annealed with the learned potential PET-MAD-S 1.6, and r²SCAN+rVV10 then chose among several forms.", "search": "Basin hopping with short anneals, on the learned potentials PET-MAD-XS and PET-MAD-S (1.6), which have no spin, tried 4,511 structures, with the added atoms on the surface, in its bonds and beneath it. The lowest structures at a neighbouring coverage (after a further search) and with other added elements were also tried here, first on a learned potential. The structure shown was missed by this coverage's own search, and found by a further search from a neighbouring coverage's lowest. The surface's own atoms could move, but none was added or lost. A structure didn't count if a molecule had come off (but for a hydride that hydrogen bonds hold), if two like added atoms had bonded, if one lay among the held atoms, or if it stood over 6 Å above the starting top. DFT calculated 18 of them and relaxed 9, with PET-MAD-S choosing the optimiser's steps. The lowest in this cell needn't be the real surface's form, nor one that it can reach.", "known_errors": "This surface's values haven't been checked against measurements. On elemental metals, r²SCAN+rVV10 overbound 14 measured adatoms by a mean 12% of their bonds (0.41 eV), and RPBE erred by 5%. Against nine measured enthalpies of reactions among main-group gases, the bare electronic energies were off by a mean 2% (0.16 eV) in r²SCAN+rVV10, 8% in RPBE, 5% in rev-vdW-DF2 and 2% in HSE06. Against four of tungsten's fluorides, which also lack spin–orbit coupling, r²SCAN+rVV10 overbound by a mean 7% (0.9 eV). Removal energies haven't been checked against measurements, and aren't etch rates. They can jump by several eV between coverages, with how well the hole heals. Of about 1,600 whose remaining atoms another calculation also reached, a fifth were over 10% lower with the rest in its lowest known form. RPBE's removal energies can be far below the others'. In one test each on Si, TiN and HfO₂, relaxing the slabs in RPBE at its own volume raised them by 1, 5 and 19% (up to 0.65 eV), which closed under a fifth of that difference. A second search, twice as hard and from another seed, ended over 0.05 eV a cell above or below the first in 3 of 78 plain overlayers, and in 33 of 76 rebuilt layers. Those 33 differed by a median 3% of the mean reaction energy (0.04 eV), and four by over 10%. On the same structures and one k-point, VASP differed from our DFT code by a mean 0.7% in both 173 reaction energies (0.01 eV) and 100 removal energies (0.03 eV).", "lowest_structure_in_r²SCAN+rVV10": "The added atoms lie on the surface, and break none of its back bonds. Still whole: 0 of the 2 HF. Formed, and still on the surface: 2 NH₃.", "reaction_energies_eV (negative is downhill)": [{"reaction": "HF(g) → HF(surface, split or whole)", "mean_from_the_starting_surface": {"r²SCAN+rVV10": -1.63, "RPBE": -1.33, "rev-vdW-DF2": -1.53, "HSE06": -1.43}, "methods_on_its_sign": "they agree", "mean_from_1_to_2_in_the_cell": {"r²SCAN+rVV10": -1.68, "RPBE": -1.34, "rev-vdW-DF2": -1.57, "HSE06": -1.45}}], "taking_off_an_atom": {"about": "The energy to take one atom of the surface into the gas, alone or with ligands from within 5 Å. PET-MAD-S ranked up to 12 unlike atoms that have enough within that reach, mostly with only their own and the nearest others, and DFT relaxed what the easiest of those left behind. That had no further search, so each value is an upper bound on its reaction's energy in this cell. A lone atom was taken from a modified site. Bonds and moves are net changes, since a like atom can drop into the hole. Only these products were tried.", "from_this_surface": [{"leaves_as": "NH₃(g)", "its_unpaired_electrons_in_r²SCAN+rVV10": 0, "energy_eV": {"r²SCAN+rVV10": 0.49, "RPBE": 0.12, "rev-vdW-DF2": 0.49, "HSE06": 0.28}, "methods_on_the_sign": "they agree", "its_ligands": "It had 3 of its 3 ligands already.", "atoms_tried": 12, "largest_move_of_the_rest_Å": 1.19}]}, "the_modified_layer": {"about": "All in r²SCAN+rVV10, as means over each group. For the surface's own atoms, two numbers are the values before and after the modification. Bonds are judged by distance. A back bond joins two of the starting surface's atoms, other than H and terminal groups, and counts as broken once it's 25% longer or another atom has gone into it. ICOHP (more negative for a stronger covalent bond, and not a bond energy) and the bond order ICOBI come from our DFT code's own, still provisional projection, and compare only between bonds of the same elements. Bader's charges are left out where their basins are in doubt. Löwdin's depend on the projection, and show only trends.", "added_atoms": [{"atoms": "2 F, bonded to 1 Si", "height_over_those_Å": 1.61, "Bader_charge_e": -0.89, "Löwdin_charge_e": -0.5, "F–Si": {"length_Å": 1.617, "ICOHP_eV": -8.24, "ICOBI": 0.6}}, {"atoms": "2 H, bonded to 1 N", "height_over_those_Å": 0.4, "Bader_charge_e": 0.38, "Löwdin_charge_e": 0.32, "H–N": {"length_Å": 1.018, "ICOHP_eV": -8.89, "ICOBI": 0.87}}], "lowest_and_highest_added_atom_over_the_starting_top_Å": [-0.71, 0.89], "mean_distance_to_the_nearest_like_added_atom_Å": {"H": 4.13, "F": 7.57}, "the_surface's_atoms": [{"atoms": "2 N, bonded to 1 H of the added atoms", "rise_Å": 0.56, "Bader_charge_e": [-1.57, -1.13], "change_of_Löwdin_charge_e": 0.09}, {"atoms": "2 Si, bonded to 1 F of the added atoms", "rise_Å": -0.08, "Bader_charge_e": [3.21, 3.26], "change_of_Löwdin_charge_e": 0.12, "back_bonds_an_atom": {"before": 3.0, "kept": 3.0}, "kept_back_bonds": {"to": "N", "length_Å": [1.733, 1.71], "ICOHP_eV": [-8.15, -8.58], "ICOBI": [0.793, 0.832]}}], "broken_back_bonds_in_the_cell": 0, "held_by_hydrogen_bonds_alone": {"NH₃": 2}}, "levels_eV": {"about": "The edges are the highest filled and lowest empty levels on the mesh, from the vacuum over the top face. The whole slab's are often states of its untreated back, so the upper half's take only levels with a third or more of their weight above about the starting slab's middle, and can jump by 1 eV or more as a level crosses that share. They are a thin slab's, which may be surface states, and aren't the bulk's ionisation energy or electron affinity.", "edges": {"r²SCAN+rVV10": {"before": {"whole_slab": [-4.79, -0.71], "upper_half": [-4.79, -0.71]}, "after": {"whole_slab": [-4.85, -0.67], "upper_half": [-4.85, -0.67]}}, "HSE06": {"before": {"whole_slab": [-5.43, -0.76], "upper_half": [-5.43, -0.76]}, "after": {"whole_slab": [-5.52, -0.72], "upper_half": [-5.52, -0.72]}}}, "rise_of_the_vacuum_level_over_the_held_atoms'_potential": {"r²SCAN+rVV10": 0.15, "RPBE": 0.15, "rev-vdW-DF2": 0.14, "HSE06": 0.18}}, "other_structures": {"others_that_r²SCAN+rVV10_relaxed_to_within_0.01_to_0.2_eV_a_cell": 5, "some_with_other_sites_or_bonds (which needn't be the next lowest)": [{"r²SCAN+rVV10_energy_above_this_one_eV_a_cell": 0.75, "added_atoms": "2 F bonded to 1 Si; 2 H bonded to 1 N. Broken bonds of the surface's own: 1."}]}, "structure": {"about": "Relaxed in r²SCAN+rVV10, in Cartesian Å, and without its 60 deepest atoms.", "cell": [[11.558, 0.0, 0.0], [-1.572, 11.451, 0.0], [0.0, 0.0, 29.0]], "added": ["H 6.59 9.14 11.96", "H 2.87 10.69 11.07", "F 9.97 1.48 10.38", "F 3.38 7.19 10.36"], "others": ["H 5.23 0.31 12.04", "H 5.24 9.62 11.18", "H 8.32 3.74 11.14", "H 5.71 8.04 11.14", "H 0.97 0.15 11.12", "N 6.04 9.00 11.12", "N 3.66 11.35 11.11", "H 4.77 5.69 11.04", "H 6.08 4.65 11.04", "H 0.47 9.45 11.03", "H 1.78 8.39 11.03", "H 9.57 10.77 10.87", "H 7.58 2.31 10.84", "N 5.65 5.46 10.60", "N 1.35 9.20 10.60", "N -1.04 10.89 10.55", "N 7.64 3.28 10.55", "H 5.00 0.63 10.45", "H 6.70 9.08 9.29", "H 4.66 10.89 9.28", "H 8.71 7.36 9.19", "H -0.71 5.51 9.16", "H 1.44 3.64 9.13", "H 3.53 1.85 9.04", "Si 5.69 5.42 8.89", "Si 1.31 9.24 8.88", "Si 7.85 3.48 8.84", "Si -0.90 11.12 8.84", "Si 10.06 1.59 8.78", "Si 3.49 7.32 8.75", "N 7.32 5.06 8.40", "N 0.73 10.80 8.39", "N 9.49 3.16 8.36", "N 0.12 1.25 8.35", "N 2.93 8.88 8.35", "N 5.11 6.97 8.34", "N 4.12 1.45 8.32", "N 1.96 3.33 8.31", "N -0.23 5.24 8.31", "N 9.15 7.14 8.31", "N 6.95 9.04 8.29", "N 4.76 10.97 8.28", "N 0.26 8.04 8.16", "N 4.65 4.22 8.16", "N 9.01 0.39 8.15", "N 9.61 9.93 8.15", "N 2.44 6.11 8.15", "N 6.82 2.30 8.13", "Si 10.18 8.36 7.68", "Si 7.97 10.25 7.68", "Si 0.80 6.46 7.67", "Si 5.19 2.64 7.67", "Si 3.01 4.54 7.67", "Si 7.37 0.72 7.67", "Si 3.23 0.37 7.32", "Si 8.21 6.09 7.32", "Si 10.40 4.20 7.30", "Si 6.03 8.01 7.30", "Si 3.85 9.92 7.30", "Si 1.04 2.28 7.30"]}, "run_times": ["r²SCAN+rVV10 relaxation of the starting surface in our DFT code, with other functionals' single points (120 atoms): 302 s on 16 vCPUs (AMD EPYC).", "r²SCAN+rVV10 relaxations of a gas in our DFT code, with other functionals' single points, 2 runs (2 to 4 atoms): 56 to 1,851 s each on 8 vCPUs (AMD EPYC).", "relaxations with the treatment undone, on the learned potential PET-MAD-S (1.6): 32 s on 16 vCPUs (AMD EPYC 9755).", "HSE06 single points in our DFT code, from r²SCAN+rVV10's states, 2 runs (120 to 124 atoms): 30 to 47 s each on one H100.", "basin hopping on the learned potentials PET-MAD-XS and PET-MAD-S (1.6), 4 runs (124 atoms): 1,192 to 1,776 s each on 16 vCPUs (AMD EPYC, Intel Xeon).", "r²SCAN+rVV10 relaxations of a coverage's candidates in our DFT code, with other functionals' single points, 2 runs (124 atoms): 962 to 2,496 s each on 16 vCPUs (AMD EPYC 9755, Intel Xeon).", "relaxations with a learned potential, and not DFT, 2 runs (124 atoms): 2 to 5 s each on one shared H100.", "r²SCAN+rVV10 relaxations of the surfaces that products leave behind, in our DFT code, with other functionals' single points (120 atoms): 2,547 s on 16 vCPUs (AMD EPYC 9755)."]}